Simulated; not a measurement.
{"conductor": "Al3Lu (L12)", "grain_boundary": "asymmetric 27.8° boundary (2 -8 7)/(-10 4 1) (Σ13)", "series": ["Asymmetric high-angle grain boundaries in Al3Lu (L12)", "The asymmetric 27.8° boundary (2 -8 7)/(-10 4 1) (Σ13) in cubic conductors"], "method_of_the_energies": "Plane-wave PAW DFT in our DFT code, at 0 K, without vibrations or spin–orbit coupling. The periodic cell has 340 atoms, and two boundaries about 17 Å apart, which an inversion makes alike. r²SCAN relaxed its atoms (to 0.015 eV/Å, on a coarser mesh, and without the program's test for saddles) and its third vector. The energies are single points on a mesh of 12 k-points in the whole zone, in a single layer along the normal, with a Gaussian smearing of 0.15 eV extrapolated to none, and with the search for lower electronic states on. Those in PBEsol and RPBE are on r²SCAN's structures, scaled evenly to each method's own bulk volume. The plane waves fade out smoothly around 450 eV in r²SCAN, 450 eV in PBEsol and 450 eV in RPBE. The boundary's energy is the excess over the perfect crystal, on the same k-points in the plane, so that much of their error cancels.", "method_of_the_resistance": "Landauer transmission at zero bias between two semi-infinite perfect crystals, from plane-wave PAW DFT in our DFT code, in r²SCAN, PBEsol and LAK (the meta-GGA of Lebeda, Aschebrock and Kümmel), all on one structure. The junction's potential comes from a slab of 484 atoms, with about 15 Å or more of each crystal, k-points that span 38 Å or more, a Gaussian smearing of 0.1 eV and no search for lower electronic states. Each crystal's potential comes from a bulk run of its own. The plane waves fade out smoothly around 300 eV in r²SCAN, 300 eV in PBEsol and 570 eV in LAK. The conductance per area, G, is averaged over the electrons' energies at 300 K, with the atoms at rest, and is summed over 26 inequivalent k-points in r²SCAN, on a fixed mesh of 8×6. With G₁ and G₂ the perfect crystals' ballistic conductances, the specific resistance is 1/G − (1/G₁ + 1/G₂)/2, a formula that takes the arriving electrons' directions to be randomised. 1 fΩ m² is 10⁻¹⁵ Ω m². The junction is one boundary of the periodic cell, cut midway to the next on each side, and not relaxed again. The program's second, refined self-consistent run was left out.", "structure_found_by": "Learned potentials only proposed the structures. 4 independent searches, and one more from their best, made 14,914 trials on the learned NEP89 and PET-MAD-XS, many with annealing, that varied the grains' slide and the boundary's number of atoms, and exchanged unlike atoms, at the crystal's own composition. The learned PET-MAD ranked the best, and another learned potential annealed the lowest again. r²SCAN relaxed 26 candidates, and this is the lowest that ended soundly, as the relaxation's mesh ranked them. No larger repeat was tried, and the search kept the boundary to a layer about 10 Å thick.", "tests": "These tests began from our usual meshes, which have a single layer of k-points along the normal. We tested one randomly drawn high-angle boundary in each of nine conductors, in r²SCAN. Grains about 1.7 times as thick changed the energy by at most 3%. Outside MoSi2, they changed the resistance by 4% in Cu and by under 2% in the rest. In six, 18 Å of each crystal in place of 11, and a finer sum over k-points, each changed the resistance by under 1%. MoSi2's changed by 7% with a longer slab and by 2% with a finer sum. Searches twice as long, from other seeds, changed the energy by at most 1.9% for eight boundaries in elemental metals and eight in compounds, but two of their resistances by 5 and 9%. For one boundary each in CoAl, RhAl, IrAl, NiSi and NiSi2, 22 Å of each crystal in place of 15 changed the resistance by at most 0.4%, though a crystal's potential had strayed by up to 0.5 eV. On 15 ordered grain boundaries in 11 conductors, 25 Å of each crystal in the slab changed the resistance by at most 0.5%. As a second code, SIESTA with TBtrans repeated 21 of our smaller general boundaries and faults in PBEsol, on the same structures and by the same formula. Of those, 9 had guests, and all were drawn at random. Our DFT code's whole resistance differed from SIESTA's by a median 0.9%, and by at most 19%.", "lab_check": "We found no usable measurement of the resistance of a boundary or fault in such a compound. On elemental metals' clean boundaries this method missed its lab check, as in earlier studies, since real polycrystals resisted up to several times as much. These energies haven't been compared with measurements.", "geometry": {"chosen": "At random, from the boundaries with unlike planes on the two sides that fit a small periodic cell, are turned by over 15° and lie over 10° from a symmetric one, leaving out those near Σ3 to Σ11. It stands for a general boundary, but isn't a draw from a real film's.", "lower grain": {"plane": "(2 -8 7)", "along_x": "[-1 -2 -2]"}, "upper grain": {"plane": "(-10 4 1)", "along_x": "[-1 -2 -2]"}, "disorientation_deg": 27.8, "that_smallest_equivalent_rotation's_axis_from_the_boundary's_normal_deg": 46, "sigma": 13, "largest_strain_of_either_grain_in_the_plane_percent": 0.0, "r²SCAN_lattice_constants_A": [4.16, 4.16, 4.16]}, "doubts": ["Some of these results are doubtful; see the notes after them."], "energy_J_m2": {"r²SCAN": 1.03, "PBEsol": 1.01, "RPBE": 0.82}, "resistance": {"r²SCAN": {"specific_resistance_fOhm_m2": 1.82, "conductance_per_fOhm_m2": 0.2804, "perfect_crystal's_ballistic_conductance_per_fOhm_m2": {"lower grain": 0.566, "upper grain": 0.577}, "percent_of_channels_reflected": {"lower grain": 50.4, "upper grain": 51.4}, "percent_that_must_reflect_for_want_of_a_channel_at_the_same_wavevector_of_this_cell": {"lower grain": 5.0, "upper grain": 7.0}, "change_in_the_resistance_on_every_other_k_point_percent": 4.6}, "PBEsol": {"specific_resistance_fOhm_m2": 1.76, "conductance_per_fOhm_m2": 0.2917, "perfect_crystal's_ballistic_conductance_per_fOhm_m2": {"lower grain": 0.597, "upper grain": 0.604}, "percent_of_channels_reflected": {"lower grain": 51.1, "upper grain": 51.7}, "percent_that_must_reflect_for_want_of_a_channel_at_the_same_wavevector_of_this_cell": {"lower grain": 5.0, "upper grain": 6.0}, "change_in_the_resistance_on_every_other_k_point_percent": 2.4}, "LAK": {"specific_resistance_fOhm_m2": 1.83, "conductance_per_fOhm_m2": 0.2784, "perfect_crystal's_ballistic_conductance_per_fOhm_m2": {"lower grain": 0.564, "upper grain": 0.573}, "percent_of_channels_reflected": {"lower grain": 50.7, "upper grain": 51.4}, "percent_that_must_reflect_for_want_of_a_channel_at_the_same_wavevector_of_this_cell": {"lower grain": 4.0, "upper grain": 6.0}, "change_in_the_resistance_on_every_other_k_point_percent": 5.1}}, "its_range_across_methods_as_percent_of_their_mean": 3.9, "resistivity_that_one_such_boundary_across_a_line_every_10_nm_would_add_uOhm_cm": {"r²SCAN": 18.2, "PBEsol": 17.6, "LAK": 18.3}, "resistance_over_that_of_a_wall_that_scatters_every_electron_at_random": {"r²SCAN": 1.0, "PBEsol": 1.1, "LAK": 1.0}, "copper_by_the_same_methods": {"of": "the same boundary", "specific_resistance_fOhm_m2": {"r²SCAN": 0.178, "PBEsol": 0.178, "LAK": 0.182}, "this_one's_over_that": {"r²SCAN": 10, "PBEsol": 9.9, "LAK": 10}}, "another_form_of_this_boundary": {"about": "In r²SCAN, the highest form on which one of the searches ended, as the relaxation's mesh ranked them.", "energy_J_m2": 1.06, "specific_resistance_fOhm_m2": 1.78}, "the_boundary": {"about": "In r²SCAN, against the perfect crystal with as many atoms. An atom is disturbed if its dozen or so nearest neighbours lie, as a root mean square, over 0.29 Å from their places on either side, where one of the wrong element counts as missing.", "repeat's_area_A2": 187.2, "excess_volume_A3_per_A2": 0.38, "disturbed_atoms_per_nm2": 29.4, "thickness_of_their_layer_A": 6.5, "change_in_pairs_within_3.55_A_per_nm2": {"Al–Al": -7.5, "Al–Lu": -5.9, "Lu–Lu": 2.1}, "shortest_distances_A": {"Al–Al": {"here": 2.54, "in_the_bulk": 2.94}, "Al–Lu": {"here": 2.8, "in_the_bulk": 2.94}, "Lu–Lu": {"here": 3.15, "in_the_bulk": 4.16}}, "roomiest_hole's_distance_to_its_atoms_A": {"here": 2.42, "in_the_bulk": 2.08}}, "structure": {"repeat_in_the_plane_A": [[12.4798, 0.0, 0.0], [4.1599, 14.9988, 0.0]], "lower_crystal": {"fills_the_heights_below_A": -0.096, "vectors_A": [[-12.4798, 0.0, 0.0], [-4.1599, -14.9988, 0.0], [5.5466, 1.9229, 0.3846]], "atoms_A": [["Lu", 8.32, -1.154, -1.731], ["Al", 5.547, -2.115, -1.923], ["Al", 6.24, 0.577, -2.884], ["Al", 6.24, 0.0, 0.0]]}, "atoms_between_A": [["Al", 6.24, 0.0, 0.0], ["Al", 8.32, 7.499, 0.0], ["Lu", 11.092, 8.459, 0.191], ["Al", 9.008, 0.951, 0.193], ["Al", 11.778, 1.916, 0.377], ["Al", 13.863, 9.42, 0.386], ["Lu", 4.157, 10.389, 0.566], ["Al", 2.087, 2.886, 0.578], ["Al", 6.939, 11.353, 0.776], ["Al", 4.857, 3.848, 0.782], ["Lu", 9.715, 12.321, 0.959], ["Al", 7.617, 4.794, 0.967], ["Al", 10.407, 5.764, 1.16], ["Al", 12.485, 13.266, 1.168], ["Lu", 15.257, 14.219, 1.342], ["Al", 13.173, 6.73, 1.348], ["Al", 3.454, 7.684, 1.534], ["Al", 1.396, 0.187, 1.549], ["Al", 6.235, 8.667, 1.73], ["Lu", 4.169, 1.163, 1.741], ["Al", 9.016, 9.629, 1.927], ["Al", 6.935, 2.102, 1.947], ["Al", 11.79, 10.567, 2.124], ["Lu", 9.702, 3.068, 2.127], ["Al", 12.474, 4.034, 2.312], ["Al", 14.558, 11.524, 2.316], ["Al", 4.856, 12.489, 2.513], ["Lu", 2.765, 4.98, 2.519], ["Al", 5.537, 5.955, 2.694], ["Al", 7.662, 13.476, 2.735], ["Lu", 8.318, 6.932, 2.84], ["Al", 10.417, 14.432, 2.916], ["Al", 11.09, 7.887, 3.078], ["Al", 9.029, 0.364, 3.11], ["Al", 11.786, 1.324, 3.268], ["Lu", 13.864, 8.838, 3.299], ["Al", 4.159, 9.814, 3.427], ["Al", 2.109, 2.292, 3.493], ["Lu", 6.935, 10.801, 3.693], ["Al", 4.853, 3.27, 3.724], ["Al", 9.709, 11.744, 3.837], ["Al", 7.596, 4.239, 3.842], ["Al", 10.389, 5.199, 4.044], ["Lu", 12.486, 12.656, 4.078], ["Al", 13.112, 6.145, 4.233], ["Al", 15.285, 13.561, 4.264], ["Al", 3.431, 7.059, 4.4], ["Lu", 5.564, 14.595, 4.422], ["Al", 6.264, 8.087, 4.585], ["Al", 4.183, 0.604, 4.685], ["Al", 9.0, 9.078, 4.763], ["Lu", 6.959, 1.554, 4.875], ["Al", 9.69, 2.539, 5.003], ["Al", 11.81, 9.985, 5.027], ["Lu", 12.469, 3.426, 5.164], ["Al", 14.582, 10.963, 5.249], ["Al", 2.775, 4.408, 5.463], ["Al", 4.878, 11.88, 5.476], ["Al", 8.317, 6.302, 5.612], ["Lu", 5.553, 5.455, 5.612], ["Al", 7.655, 12.947, 5.708], ["Al", 10.326, 13.84, 5.749], ["Al", 13.282, 14.741, 5.952], ["Lu", 10.975, 7.385, 5.991], ["Al", 11.697, 0.649, 6.03], ["Lu", 4.123, 9.096, 6.201], ["Al", 13.772, 8.2, 6.287], ["Al", 2.194, 1.741, 6.321], ["Al", 6.996, 10.132, 6.6], ["Lu", 9.763, 11.161, 6.692], ["Al", 4.893, 2.85, 6.748], ["Al", 7.677, 3.784, 6.88], ["Al", 12.576, 12.077, 7.009], ["Al", 13.089, 5.633, 7.01], ["Al", 10.376, 4.679, 7.115], ["Al", 5.603, 14.155, 7.262], ["Al", 3.3, 6.464, 7.336], ["Lu", 15.384, 12.982, 7.428], ["Al", 7.143, 0.508, 7.573], ["Al", 6.162, 7.766, 7.797], ["Al", 12.486, 2.312, 7.802], ["Lu", 4.305, 0.195, 7.815], ["Lu", 9.655, 1.924, 7.842], ["Al", 14.655, 10.081, 8.046], ["Al", 8.468, 6.493, 8.182], ["Al", 11.774, 9.607, 8.209], ["Al", 4.861, 10.819, 8.295], ["Lu", 2.321, 3.796, 8.452], ["Al", 6.039, 5.031, 8.62], ["Al", 8.661, 12.567, 8.992], ["Al", 13.288, 14.283, 9.014], ["Lu", 11.401, 6.809, 9.119], ["Al", 3.93, 8.331, 9.192], ["Lu", 8.597, 9.577, 9.243], ["Al", 1.886, 0.899, 9.303], ["Al", 6.507, 2.325, 9.311], ["Al", 13.367, 11.599, 9.619], ["Al", 11.626, 3.902, 9.646], ["Lu", 5.874, 12.963, 9.875], ["Al", 3.827, 5.699, 9.894], ["Al", 10.677, 14.362, 9.928], ["Al", 13.577, 8.557, 10.098], ["Lu", 11.536, 0.924, 10.156], ["Lu", 8.687, 4.181, 10.263], ["Al", 3.948, 2.425, 10.37], ["Al", 10.744, 11.554, 10.384], ["Al", 5.977, 10.073, 10.562], ["Al", 8.99, 7.07, 10.601], ["Al", 13.617, 5.637, 10.654], ["Al", 15.579, 13.154, 10.778], ["Al", 8.049, 14.639, 10.895], ["Lu", 6.085, 7.158, 10.918], ["Al", 8.673, 1.231, 10.939], ["Al", 10.897, 8.874, 11.094], ["Lu", 3.151, 10.311, 11.227], ["Al", 1.142, 2.769, 11.283], ["Al", 5.935, 4.248, 11.444], ["Al", 8.007, 11.739, 11.517], ["Al", 10.914, 5.682, 11.743], ["Lu", 12.797, 13.348, 11.784], ["Al", 5.262, 14.893, 11.923], ["Al", 3.237, 7.421, 11.937], ["Lu", 5.96, 1.371, 12.129], ["Al", 8.001, 8.991, 12.156], ["Al", 10.779, 2.922, 12.216], ["Al", 12.888, 10.456, 12.303], ["Lu", 3.185, 4.492, 12.462], ["Al", 5.231, 11.968, 12.511], ["Al", 10.062, 13.502, 12.664], ["Al", 7.986, 5.896, 12.746], ["Lu", 12.908, 7.565, 12.83], ["Al", 10.768, 0.073, 12.841], ["Al", 3.177, 1.591, 13.049], ["Al", 5.236, 9.101, 13.069], ["Al", 8.055, 3.125, 13.173], ["Lu", 10.111, 10.647, 13.262], ["Al", 12.914, 4.662, 13.434], ["Al", 14.949, 12.162, 13.441], ["Al", 5.269, 6.211, 13.624], ["Lu", 7.322, 13.709, 13.638], ["Al", 10.099, 7.735, 13.779], ["Al", 8.024, 0.265, 13.835], ["Al", 14.959, 9.316, 14.012], ["Lu", 12.878, 1.789, 14.019], ["Al", 5.268, 3.331, 14.199], ["Al", 7.326, 10.836, 14.258], ["Lu", 10.133, 4.843, 14.418], ["Al", 12.169, 12.356, 14.433], ["Al", 2.494, 6.414, 14.592], ["Al", 4.557, 13.911, 14.621], ["Al", 5.24, 0.439, 14.807], ["Lu", 7.332, 7.936, 14.81], ["Al", 10.106, 1.979, 14.977], ["Al", 12.185, 9.471, 14.988], ["Al", 2.497, 3.511, 15.171], ["Lu", 4.556, 11.024, 15.201], ["Al", 9.405, 12.559, 15.386], ["Al", 7.35, 5.05, 15.395], ["Al", 12.191, 6.608, 15.553], ["Lu", 14.259, 14.097, 15.558], ["Al", 4.559, 8.136, 15.763], ["Al", 2.483, 0.635, 15.764], ["Lu", 7.341, 2.169, 15.935], ["Al", 9.423, 9.658, 15.95], ["Al", 12.201, 3.699, 16.142], ["Al", 14.259, 11.203, 16.149], ["Lu", 4.571, 5.251, 16.324], ["Al", 6.631, 12.759, 16.348], ["Al", 9.428, 6.788, 16.519], ["Al", 11.493, 14.288, 16.547], ["Al", 12.189, 0.824, 16.724], ["Lu", 14.269, 8.323, 16.724]], "upper_crystal": {"fills_the_heights_above_A": 16.82, "vectors_A": [[-12.4798, 0.0, 0.0], [-4.1599, -14.9988, 0.0], [-2.7733, 3.0767, 0.3846]], "atoms_A": [["Lu", 1.789, 2.555, 17.878], ["Al", -0.984, 2.747, 18.839], ["Al", -0.291, 0.824, 16.724], ["Al", -0.291, 3.708, 16.147]]}}, "notes_on_the_results": {"doubts": ["Fewer than two of the independent searches ended on a form that r²SCAN puts within 0.03 J/m² of this one, so a lower one may well exist."]}, "run_times": ["r²SCAN relaxation of the bulk, in our DFT code (4 atoms): 10 s on one H100.", "search for the boundary's low forms, on the learned potentials NEP89, PET-MAD-XS and PET-MAD, 5 runs: 7,587 to 7,696 s each on 32 vCPUs (AMD EPYC, Intel Xeon).", "anneals by molecular dynamics, and relaxations with a learned potential, and not DFT, 3 runs (324 to 348 atoms): 618 to 723 s each on one shared H100.", "r²SCAN relaxation of a form of the boundary, in our DFT code, 26 runs (324 to 348 atoms): 15 to 30 s each on one H100.", "r²SCAN single points of the grains' perfect crystals, in our DFT code (4 atoms): 11 s on 16 vCPUs (AMD EPYC 9755).", "r²SCAN single point of the bicrystal, in our DFT code, 2 runs (340 to 348 atoms): 44 to 58 s each on one H100.", "r²SCAN single points of the grains' perfect crystals, in our DFT code (4 atoms): 17 s on one H100.", "PBEsol relaxation of the bulk, in our DFT code (4 atoms): 11 s on 16 vCPUs (Intel Xeon).", "PBEsol single point of the bicrystal, in our DFT code (340 atoms): 31 s on one H100.", "PBEsol single points of the grains' perfect crystals, in our DFT code (4 atoms): 17 s on one H100.", "RPBE relaxation of the bulk, in our DFT code (4 atoms): 8 s on 16 vCPUs (AMD EPYC).", "RPBE single point of the bicrystal, in our DFT code (340 atoms): 43 s on one H100.", "RPBE single points of the grains' perfect crystals, in our DFT code (4 atoms): 19 s on one H100.", "r²SCAN transmission in our DFT code, 2 runs (484 to 488 atoms): 243 to 287 s each on one H100.", "PBEsol transmission in our DFT code (484 atoms): 317 s on one H100.", "LAK transmission in our DFT code (484 atoms): 1,054 s on one H100."]}